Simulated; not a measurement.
{"formula": "Mg2HgTe3", "space_group": "Cc", "property": "infrared spectrum", "method": {"name": "r²SCAN+rVV10, from the harmonic vibrations at Γ and the Born charges, with the response to a field in r²SCAN", "program": "dft", "known_error": "In our tests of r²SCAN on 200 measured infrared and Raman lines of 41 crystals, half of the frequencies were within 1.6% and nine in ten within 7%, soft ones worst, but no intensity was compared with a measurement."}, "notes": ["By symmetry, the optical modes are 16A′ + 17A″, seen in both Raman and infrared spectra.", "Only a few kinds of bond are examined in naming a mode's motion, so it may also stretch others.", "The lines are at their harmonic, transverse frequencies. Stability away from Γ wasn't calculated. Intensities are areas, averaged over directions and for a mole of the formula as it's written. A relative one has the largest as 100. Brackets give the direction of the field that is absorbed. Only the main shares of the kinetic energy are given.", "The values leave out spin–orbit coupling.", "The remaining notes are on the crystal's structure and ground state.", "The gap in r²SCAN+rVV10 is typically 20 to 30% too narrow, by our tests.", "With spin–orbit coupling a gap in r²SCAN+rVV10 is usually too narrow, so it needn't be nearer the real one than the gap without."], "caution": "Some of these results are doubtful; see the notes after them.", "structure": {"cell": {"a": 7.917, "b": 13.709, "c": 7.936, "beta": 109.59}, "sites": [["Mg", "4a", 0, 0.0827, 0], ["Mg", "4a", 0.0044, 0.2496, 0.5006], ["Hg", "4a", 0.0025, 0.4159, 0.9991], ["Te", "4a", 0.3739, 0.0854, 0.1207], ["Te", "4a", 0.3771, 0.253, 0.6286], ["Te", "4a", 0.3832, 0.4161, 0.128]], "relaxed_in": "r²SCAN+rVV10", "starting_structure": "a calculated one from the Alexandria database"}, "values": {"infrared_active_lines": 33, "strongest_line_cm-1": 247, "its_intensity_km_per_mol": 256, "total_intensity_km_per_mol": 1344, "highest_polar_longitudinal_frequency_cm-1": 280, "lines": [{"frequency_cm-1": 24, "symmetry": "A″ (∥ b)", "relative_intensity": 0, "raman_active": true, "kinetic_energy": "Hg 63%, Te 34%"}, {"frequency_cm-1": 25, "symmetry": "A′ (⊥ b)", "relative_intensity": 0, "raman_active": true, "kinetic_energy": "Hg 60%, Te 37%"}, {"frequency_cm-1": 34, "symmetry": "A″ (∥ b)", "relative_intensity": 0, "raman_active": true, "kinetic_energy": "Hg 56%, Te 39%"}, {"frequency_cm-1": 34, "symmetry": "A′ (⊥ b)", "relative_intensity": 3, "raman_active": true, "kinetic_energy": "Te 52%, Hg 39%"}, {"frequency_cm-1": 41, "symmetry": "A′ (⊥ b)", "relative_intensity": 2, "raman_active": true, "kinetic_energy": "Te 60%, Hg 28%"}, {"frequency_cm-1": 48, "symmetry": "A″ (∥ b)", "relative_intensity": 3, "raman_active": true, "kinetic_energy": "Te 60%, Hg 28%"}, {"frequency_cm-1": 53, "symmetry": "A″ (∥ b)", "relative_intensity": 2, "raman_active": true, "kinetic_energy": "Te 64%, Hg 22%"}, {"frequency_cm-1": 57, "symmetry": "A′ (⊥ b)", "relative_intensity": 0, "raman_active": true, "kinetic_energy": "Te 70%, Hg 16%"}, {"frequency_cm-1": 64, "symmetry": "A′ (⊥ b)", "relative_intensity": 2, "raman_active": true, "kinetic_energy": "Te 75%"}, {"frequency_cm-1": 66, "symmetry": "A″ (∥ b)", "relative_intensity": 0, "raman_active": true, "kinetic_energy": "Te 78%"}, {"frequency_cm-1": 106, "symmetry": "A″ (∥ b)", "relative_intensity": 2, "raman_active": true, "kinetic_energy": "Te 68%, Hg 28%"}, {"frequency_cm-1": 106, "symmetry": "A′ (⊥ b)", "relative_intensity": 10, "raman_active": true, "kinetic_energy": "Te 76%, Hg 21%", "motion": "stretches Hg–Te"}, {"frequency_cm-1": 111, "symmetry": "A″ (∥ b)", "relative_intensity": 0, "raman_active": true, "kinetic_energy": "Te 88%"}, {"frequency_cm-1": 113, "symmetry": "A′ (⊥ b)", "relative_intensity": 4, "raman_active": true, "kinetic_energy": "Te 85%"}, {"frequency_cm-1": 116, "symmetry": "A″ (∥ b)", "relative_intensity": 3, "raman_active": true, "kinetic_energy": "Te 92%", "motion": "stretches Hg–Te"}, {"frequency_cm-1": 120, "symmetry": "A′ (⊥ b)", "relative_intensity": 9, "raman_active": true, "kinetic_energy": "Te 87%", "motion": "stretches Hg–Te"}, {"frequency_cm-1": 121, "symmetry": "A″ (∥ b)", "relative_intensity": 12, "raman_active": true, "kinetic_energy": "Te 82%, Hg 17%", "motion": "stretches Hg–Te"}, {"frequency_cm-1": 125, "symmetry": "A′ (⊥ b)", "relative_intensity": 11, "raman_active": true, "kinetic_energy": "Te 84%, Hg 15%", "motion": "stretches Hg–Te"}, {"frequency_cm-1": 125, "symmetry": "A″ (∥ b)", "relative_intensity": 2, "raman_active": true, "kinetic_energy": "Te 82%, Hg 17%", "motion": "stretches Hg–Te"}, {"frequency_cm-1": 128, "symmetry": "A′ (⊥ b)", "relative_intensity": 13, "raman_active": true, "kinetic_energy": "Te 78%, Hg 21%", "motion": "stretches Hg–Te"}, {"frequency_cm-1": 132, "symmetry": "A″ (∥ b)", "relative_intensity": 1, "raman_active": true, "kinetic_energy": "Te 87%", "motion": "stretches Hg–Te"}, {"frequency_cm-1": 239, "symmetry": "A″ (∥ b)", "relative_intensity": 3, "raman_active": true, "kinetic_energy": "Mg 84%, Te 16%", "motion": "stretches Mg–Te"}, {"frequency_cm-1": 241, "symmetry": "A′ (⊥ b)", "relative_intensity": 8, "raman_active": true, "kinetic_energy": "Mg 86%", "motion": "stretches Mg–Te"}, {"frequency_cm-1": 241, "symmetry": "A″ (∥ b)", "relative_intensity": 1, "raman_active": true, "kinetic_energy": "Mg 89%", "motion": "stretches Mg–Te"}, {"frequency_cm-1": 243, "symmetry": "A′ (⊥ b)", "relative_intensity": 5, "raman_active": true, "kinetic_energy": "Mg 85%, Te 15%", "motion": "stretches Mg–Te"}, {"frequency_cm-1": 243, "symmetry": "A″ (∥ b)", "relative_intensity": 26, "raman_active": true, "kinetic_energy": "Mg 86%", "motion": "stretches Mg–Te"}, {"frequency_cm-1": 246, "symmetry": "A′ (⊥ b)", "relative_intensity": 67, "raman_active": true, "kinetic_energy": "Mg 85%, Te 15%", "motion": "stretches Mg–Te"}, {"frequency_cm-1": 247, "symmetry": "A′ (⊥ b)", "relative_intensity": 100, "raman_active": true, "kinetic_energy": "Mg 86%", "motion": "stretches Mg–Te"}, {"frequency_cm-1": 248, "symmetry": "A″ (∥ b)", "relative_intensity": 91, "raman_active": true, "kinetic_energy": "Mg 85%", "motion": "stretches Mg–Te"}, {"frequency_cm-1": 250, "symmetry": "A′ (⊥ b)", "relative_intensity": 84, "raman_active": true, "kinetic_energy": "Mg 88%", "motion": "stretches Mg–Te"}, {"frequency_cm-1": 255, "symmetry": "A″ (∥ b)", "relative_intensity": 28, "raman_active": true, "kinetic_energy": "Mg 94%", "motion": "stretches Mg–Te"}, {"frequency_cm-1": 257, "symmetry": "A′ (⊥ b)", "relative_intensity": 28, "raman_active": true, "kinetic_energy": "Mg 94%", "motion": "stretches Mg–Te"}, {"frequency_cm-1": 268, "symmetry": "A″ (∥ b)", "relative_intensity": 5, "raman_active": true, "kinetic_energy": "Mg 97%", "motion": "stretches Mg–Te"}]}, "ground_state": {"method": "r²SCAN+rVV10", "program": "dft", "energy_above_hull_meV_per_atom": 12, "magnetic_order": "none"}, "notes_on_the_results": {"notes": ["The second strongest line, at 248 cm⁻¹, is 91% as strong as the strongest, so a small error could make them change places.", "The Born charges, as means over directions and each element's atoms, are 1.94 for Mg, 2.56 for Hg and −2.15 for Te."]}, "run_times": {"this_property": ["r²SCAN+rVV10 finite-difference Γ-point phonons with their ground state (12 atoms, 36 k-points): 3.0 min on 16 vCPUs (AMD EPYC).", "r²SCAN DFPT permittivity and Born charges with their ground state (12 atoms, 36 k-points, 6×6×6 k-mesh for the density and further k-points of its own for the field's response): 8 s on one H100 GPU.", "Together these used 47 vCPU-minutes and 8 s of an H100."]}}